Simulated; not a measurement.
{"formula": "Ag2BeSiTe4", "space_group": "I-4", "property": "Seebeck coefficient against doping and temperature", "of": {"carriers": "electrons"}, "method": {"name": "Boltzmann equation at a constant relaxation time, on HSE06's bands with spin–orbit coupling, as our own script fitted them to its levels and r²SCAN's", "program": "The DFT code and BoltzTraP2 26.3.1"}, "notes": ["BoltzTraP2 interpolated the bands from 307 k-points that symmetry leaves distinct, and misses further points near the edges by about 2 meV.", "Each mass is that of one parabolic band with as many electrons and the same conductivity or Seebeck coefficient.", "The values without an axis are for grains of all orientations side by side.", "While one sign of carrier conducts, the coefficient depends on how the relaxation time changes with energy, and not on its length. The second set of values has scattering in proportion to the density of states, which in doped crystals missed measurements by more, nearly always falling short, and sometimes had the wrong sign.", "Doping only moves the Fermi level in the static crystal's bands, which is crude at 10²¹ per cm³. Phonon drag and polarons are left out, and whether the crystal can be so doped or so heated isn't calculated.", "The remaining notes are on the crystal's structure and ground state.", "r²SCAN+rVV10 puts Cu's and Ag's filled d levels too high, so such a compound's gap is typically 0.6 to 1.1 eV too narrow, and can close.", "With spin–orbit coupling a gap in r²SCAN+rVV10 is usually too narrow, so it needn't be nearer the real one than the gap without."], "caution": "Some of these results are doubtful; see the notes after them.", "values": {"net_doping_per_cm3": [1e+18, 1e+19, 1e+20, 1e+21], "seebeck_coefficient_microvolt_per_K": {"300 K": [-423, -231, -83, -37], "600 K": [-526, -331, -159, -70], "900 K": [-603, -406, -224, -96]}, "seebeck_coefficient_with_scattering_by_density_of_states_microvolt_per_K": {"300 K": [-369, -179, -36, 34], "600 K": [-455, -259, -82, 34], "900 K": [-515, -318, -130, 12]}, "seebeck_coefficient_by_axis_microvolt_per_K": {"a": {"300 K": [-425, -233, -85, -40], "600 K": [-530, -334, -163, -73], "900 K": [-608, -411, -228, -100]}, "c": {"300 K": [-418, -226, -78, -28], "600 K": [-517, -322, -149, -59], "900 K": [-590, -394, -210, -85]}}, "conductivity_over_relaxation_time_1e18_per_ohm_m_s": {"300 K": [0.08, 0.79, 6.8, 34], "600 K": [0.068, 0.67, 5.9, 31], "900 K": [0.052, 0.51, 4.6, 27]}, "conductivity_over_relaxation_time_by_axis_1e18_per_ohm_m_s": {"a": {"300 K": [0.085, 0.85, 7.5, 40], "600 K": [0.074, 0.73, 6.6, 36], "900 K": [0.058, 0.57, 5.2, 32]}, "c": {"300 K": [0.069, 0.67, 5.5, 23], "600 K": [0.055, 0.54, 4.6, 21], "900 K": [0.04, 0.39, 3.5, 18]}}, "undoped_seebeck_coefficient_microvolt_per_K": {"900 K": 4}, "undoped_seebeck_coefficient_with_scattering_by_density_of_states_microvolt_per_K": {"900 K": 101}, "undoped_seebeck_coefficient_by_axis_microvolt_per_K": {"a": {"900 K": -58}, "c": {"900 K": 148}}, "undoped_conductivity_over_relaxation_time_1e18_per_ohm_m_s": {"900 K": 0.0004}, "undoped_conductivity_over_relaxation_time_by_axis_1e18_per_ohm_m_s": {"a": {"900 K": 0.00042}, "c": {"900 K": 0.00036}}, "undoped_carriers_of_each_sign_per_cm3": {"900 K": 3900000000000000.0}, "fermi_level_above_the_conduction_band_bottom_eV": {"300 K": [-0.06, 0.0, 0.12, 0.34], "600 K": [-0.19, -0.06, 0.08, 0.31], "900 K": [-0.35, -0.17, 0.03, 0.28]}, "conductivity_mass_in_electron_masses": {"300 K": [0.35, 0.36, 0.41, 0.83], "600 K": [0.42, 0.42, 0.48, 0.91], "900 K": [0.54, 0.55, 0.61, 1.0]}, "seebeck_mass_in_electron_masses": {"300 K": [0.58, 0.58, 0.63, 1.2], "600 K": [0.65, 0.65, 0.72, 1.2], "900 K": [0.78, 0.79, 0.84, 1.1]}, "highest_power_factor_over_relaxation_time_1e10_W_per_m_K2_s": {"300 K": 5.1, "600 K": 16, "900 K": 28}, "doping_at_that_power_factor_per_cm3": {"300 K": 4e+19, "600 K": 4e+20, "900 K": 4e+20}, "seebeck_coefficient_at_that_power_factor_microvolt_per_K": {"300 K": -134, "600 K": -95, "900 K": -137}, "with_a_coefficient_of_at_least_100_microvolt_per_K": {"highest_power_factor_over_relaxation_time_1e10_W_per_m_K2_s": {"600 K": 16}, "doping_at_that_power_factor_per_cm3": {"600 K": 3e+20}, "seebeck_coefficient_at_that_power_factor_microvolt_per_K": {"600 K": -101}}, "gap_of_these_bands_eV": 1.53}, "structure": {"cell": {"a": 6.231, "c": 11.378}, "sites": [["Ag", "2a", 0, 0, 0], ["Ag", "2c", 0, 0.5, 0.25], ["Be", "2b", 0, 0, 0.5], ["Si", "2d", 0, 0.5, 0.75], ["Te", "8g", 0.2119, 0.2455, 0.6205]], "relaxed_in": "r²SCAN+rVV10", "starting_structure": "a calculated one from the Alexandria database"}, "ground_state": {"method": "r²SCAN+rVV10", "program": "dft", "energy_above_hull_meV_per_atom": 4, "magnetic_order": "none"}, "notes_on_the_results": {"notes": ["The bands are r²SCAN's, corrected by a fit to HSE06's own levels at 41 k-points. Near the edges the fit misses a point that is left out of it by about 2 meV, on average.", "The bands have a gap of 1.53 eV, against a gap of 1.11 eV in r²SCAN with spin–orbit coupling.", "Within 0.3 eV of their bottom, the conduction bands have minima at the zone-boundary point k = (0.5, 0.5, 0) (2 valleys), at Γ (one valley, 0.16 eV higher) and at the zone-boundary point k = (0, 0, 1) (one valley, 0.26 eV higher). Here k is in the reciprocal axes of the conventional cell. Valleys with a barrier of under 15 meV between them count as one.", "The undoped values hang on the gap, and the coefficient above all on the assumption that electrons and holes have the same relaxation time. At 900 K they hold only for a perfect crystal, since a real one's defects can outnumber so few carriers. At 300 and 600 K the gap is too wide for the sums to give them.", "The highest power factor is sought among the dopings of 10¹⁷ to 10²¹ per cm³ that give the coefficient the carriers' own sign, and leave the Fermi level within 0.5 eV of the gap. At 600 K its coefficient is under 100 μV/K in size, so the carriers' own conduction of heat would leave a poor thermoelectric."], "on_the_method": {"known_error": "In our only tests with gaps over 1 eV in r²SCAN, on three oxides and TiCoSb, whose gaps reach 2.2 eV, it fell short of all 14 measured coefficients, typically by a third."}}, "run_times": {"this_property": ["r²SCAN single point, 2 runs (8 atoms): 8 s (4×4×4 k-mesh) and 15 s (200 k-points) on 4 vCPUs (AMD EPYC).", "r²SCAN single point with band energies, 2 runs (8 atoms, 4×4×4 k-mesh): 15 s (bands at 23 k-points) and 23 s (bands at 63 k-points) on 4 vCPUs (AMD EPYC).", "r²SCAN+SOC single point with band energies, 5 runs (8 atoms, 4×4×4 k-mesh): from 16 s (bands at 23 k-points) to 59 s (bands at 133 k-points) on 16 vCPUs (AMD EPYC), summing to 2.9 min.", "r²SCAN+SOC single point with band energies, 2 runs (8 atoms, 4×4×4 k-mesh): 24 s (bands at 3 k-points) and 31 s (bands at 5 k-points) on 4 vCPUs (AMD EPYC).", "Gaussian-process model of a hybrid's correction to the bands, 3 runs: 2 s each on 4 vCPUs (AMD EPYC), summing to 6 s.", "HSE06+SOC single point with band energies, 2 runs (8 atoms, 16 k-points, light settings): 3.3 min (bands at 16 k-points) and 3.5 min (bands at 20 k-points) on 16 vCPUs (AMD EPYC).", "BoltzTraP2, band interpolation and Boltzmann transport (8 atoms, 12 bands, 307 irreducible k-points): 17 s on 4 vCPUs (AMD EPYC).", "BoltzTraP2, band interpolation and search for valleys (8 atoms, 12 bands, 307 irreducible k-points): 12 s on 4 vCPUs (AMD EPYC).", "Together these used 2.8 vCPU-hours."]}}